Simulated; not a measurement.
{"formula": "BaYbCdP2", "space_group": "Cmc2_1", "property": "orbital make-up of the electronic states", "method": {"name": "r²SCAN+rVV10, with Löwdin's projections of the states", "program": "our DFT code", "known_error": "In our tests on 61 crystals, our DFT code and VASP agreed within 0.05 eV on a centre and 1 point on a share nine times in ten, but another choice of orbitals often changes a share by 10 to 60% of itself, and typically moves a centre by 0.1 eV, or by 0.3 for an early metal's d and 0.7 for a metal's p."}, "notes": ["Our DFT code projects the states on free atoms' orbitals, made orthogonal by Löwdin's method, and our own script averages over energy, so counts and shares are approximate.", "A shell's centre is the mean energy of the middle 80% of its filled states, over all its element's atoms, and its marks are the means around their 10% and 90% points. Its count includes its share of the bonds, so a formally empty shell has one too.", "In our tests against measurement (in arXiv:1505.05245 and arXiv:2007.11150), r²SCAN put the d states of Zn and Cd 1.6 to 3.2 eV too high.", "Energies are from the Fermi level, and states are counted down to −12 eV, or −17 for Ba 5p, Yb 5d, Cd 4d and P 3p. A shell may have gaps between its marks, so its centre is a mean and needn't be a level. Weight in a distant band can pull a mark far out, and the centre too.", "Densities of states are of both spins, and are converged to about 5%, except beside narrow peaks and in dips. Those at the Fermi level are averaged over about 0.1 eV, so beside a steep edge they take in its tail.", "The rest of the states lies in shells that aren't named, such as most elements' outer s, or in no orbital, as between the atoms. Most metals' empty p shells aren't projected on, so their neighbours' counts and shares take in part of that weight.", "The empty d shell of Ba is projected on for the shares, and not for the counts.", "The d shells of Ba and Yb are wide enough to take in part of the neighbours' states, so their weight in the filled states and at the Fermi level can be too high.", "These states are calculated without spin–orbit coupling, which would split Ba 5p and Yb 4f.", "The remaining notes are on the crystal's structure and ground state.", "r²SCAN binds trivalent Yb too weakly, by about 0.6 eV for each Yb atom beyond its usual error, and divalent YbCl₂ by 0.4, in our tests against measurement."], "caution": "Some of these results are doubtful; see the notes after them.", "structure": {"cell": {"a": 4.27, "b": 17.498, "c": 6.848}, "sites": [["Ba", "4a", 0, 0.1972, 0], ["Yb", "4a", 0, 0.0275, 0.3056], ["Cd", "4a", 0, 0.4033, 0.1368], ["P", "4a", 0, 0.1652, 0.5171], ["P", "4a", 0, 0.4482, 0.5151]], "relaxed_in": "r²SCAN+rVV10", "starting_structure": "a calculated one from the Open Quantum Materials Database"}, "values": {"filled_shells": {"Ba 5p": {"electrons_per_atom": 6.0, "centre_eV": -14.26, "lower_mark_eV": -14.5, "upper_mark_eV": -13.5}, "Yb 5d": {"electrons_per_atom": 1.9, "centre_eV": null, "lower_mark_eV": null, "upper_mark_eV": -1.8}, "Yb 4f": {"electrons_per_atom": 13.8, "centre_eV": -0.18, "lower_mark_eV": -0.2, "upper_mark_eV": -0.1}, "Cd 4d": {"electrons_per_atom": 9.9, "centre_eV": -9.67, "lower_mark_eV": -10.5, "upper_mark_eV": -9.0}, "P 3p": {"electrons_per_atom": 4.4, "centre_eV": -2.92, "lower_mark_eV": -5.2, "upper_mark_eV": -1.9}}, "states_at_the_fermi_level_per_eV_per_atom": 0.2, "mean_states_per_eV_per_atom_in_ranges_from_the_fermi_level": {"−1.5 to 0 eV": 1.88, "−0.3 to 0 eV": 9.29, "0 to 0.3 eV": 0.076, "0 to 1.5 eV": 0.37}, "shares_at_the_fermi_level_percent": {"Yb 4f": 95, "P 3p": 2, "Ba 5d": 1, "Yb 5d": 1, "the rest": 1}, "states_at_the_fermi_level_per_eV_per_atom_of_its_element": {"Ba 5d": 0.013, "Yb 5d": 0.011, "Yb 4f": 0.94, "Cd 4d": 0.001, "P 3p": 0.009}}, "ground_state": {"method": "r²SCAN+rVV10", "program": "our DFT code", "energy_above_hull_meV_per_atom": 0, "magnetic_order": "none"}, "notes_on_the_results": {"notes": ["Part of Yb 5d lies far down, among the s bands, which pull its lower mark down to −11.2 eV, and can pull its centre too, which comes out at −4.90 eV, so neither is given as a value.", "Averaged over about 0.1 eV, the curve that gives the ranges' means has 1.218 at its own Fermi level, so the figures at the Fermi level depend much on how the states are smeared and sampled.", "Within 1.5 eV of the Fermi level the density of states, per eV and atom and averaged over about 0.1 eV, is highest (13.24) at −0.20 eV. It stays above half of that from −0.28 to −0.08 eV. Unaveraged, it is under 0.002, as in a gap or a very light band, from about −1.31 to −0.36 eV.", "The remaining notes are on the crystal's structure and ground state.", "r²SCAN puts ytterbium's filled 4f states too high, which often closes a gap. In that functional the crystal's electrons nearly fill whole bands, so the real one may well be a semiconductor.", "Spin–orbit coupling takes the ground state's density of states at the Fermi level from 0.20 to 2.28 per eV per atom. So large a change may come from a sharp peak, and is then unreliable."]}, "run_times": {"this_property": ["Our DFT code, r²SCAN+rVV10 single point with density of states, 2 runs (10 atoms, 405 k-points, 2,560-point k-mesh for the density of states): 90 s to 2.2 min each on 16 vCPUs.", "Of these, the runs added for the analysis of the shells (methods run: r²SCAN+rVV10) used 24 vCPU-minutes.", "Of these, the runs added for the analysis of the Fermi level (methods run: r²SCAN+rVV10) used 36 vCPU-minutes.", "A calculation may also rest on runs that weren't added for it."]}}